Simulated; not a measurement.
{"formula": "C9H11ClCu2O10", "space_group": "Cmcm", "property": "orbital make-up of the electronic states", "method": {"name": "r²SCAN+rVV10, with Löwdin's projections of the states", "program": "our DFT code", "known_error": "In our tests on 61 crystals, our DFT code and VASP agreed within 0.05 eV on a centre and 1 point on a share nine times in ten, but another choice of orbitals often changes a share by 10 to 60% of itself, and typically moves a centre by 0.1 eV, or by 0.3 for an early metal's d and 0.7 for a metal's p."}, "notes": ["Our DFT code projects the states on free atoms' orbitals, made orthogonal by Löwdin's method, and our own script averages over energy, so counts and shares are approximate.", "A shell's centre is the mean energy of the middle 80% of its filled states, over all its element's atoms, and its marks are the means around their 10% and 90% points. Its count includes its share of the bonds, so a formally empty shell has one too.", "What a shell has below the lowest energy that is counted, as in the 2s bands of N, O and F, is left out, so its count can be short.", "Energies are from the valence-band top, and states are counted down to −12 eV. A shell may have gaps between its marks, so its centre is a mean and needn't be a level. Weight in a distant band can pull a mark far out, and the centre too.", "The shares of the highest filled and the lowest empty state are means over any states that are degenerate with them. Those within 0.3 eV can differ, since a flatter band nearby can outweigh that state.", "The rest of the states lies in shells that aren't named, such as most elements' outer s, or in no orbital, as between the atoms. Most metals' empty p shells aren't projected on, so their neighbours' counts and shares take in part of that weight.", "The remaining notes are on the crystal's structure and ground state.", "r²SCAN binds monovalent Cu in oxides too weakly against divalent Cu and the metal, by about 0.1 eV for each Cu atom in our test against measurement. So it makes Cu₂O unstable against CuO and Cu, though the real one is stable. r²SCAN binds monovalent Cu in halides too weakly against divalent Cu and the metal, by 0.3 to 0.5 eV for each Cu atom in our tests against measurement. So it makes the real CuCl, CuBr and CuI unstable, and halides with less Cu too stable.", "Without a U, the gap in r²SCAN+rVV10 of a compound with moments on an open d shell can be several times too narrow.", "r²SCAN+rVV10 can choose the wrong magnetic order, or give one to a crystal that really has none."], "caution": "The crystal's structure or ground state is in some doubt; see the notes after the results.", "values": {"filled_shells": {"Cu 3d": {"electrons_per_atom": 9.2, "centre_eV": -1.96, "lower_mark_eV": -4.5, "upper_mark_eV": -0.5}, "H 1s": {"electrons_per_atom": 0.4, "centre_eV": -7.03, "lower_mark_eV": -9.3, "upper_mark_eV": -3.4}, "C 2p": {"electrons_per_atom": 2.5, "centre_eV": -5.08, "lower_mark_eV": -10.0, "upper_mark_eV": -1.1}, "O 2p": {"electrons_per_atom": 4.8, "centre_eV": -4.28, "lower_mark_eV": -8.3, "upper_mark_eV": -1.0}, "Cl 3p": {"electrons_per_atom": 5.6, "centre_eV": -2.12, "lower_mark_eV": -3.4, "upper_mark_eV": -1.0}}, "shares_within_0.3_eV_of_the_valence_band_top_percent": {"Cu 3d": 48, "O 2p": 39, "Cl 3p": 7, "C 2p": 2, "the rest": 3}, "shares_within_0.3_eV_of_the_conduction_band_bottom_percent": {"Cu 3d": 66, "O 2p": 26, "C 2p": 1, "the rest": 6}, "shares_of_the_highest_filled_state_percent": {"Cu 3d": 46, "O 2p": 40, "Cl 3p": 9, "C 2p": 3, "the rest": 3}, "shares_of_the_lowest_empty_state_percent": {"Cu 3d": 67, "O 2p": 25, "C 2p": 1, "H 1s": 1, "the rest": 6}}, "structure": {"cell": {"a": 14.148, "b": 14.689, "c": 7.181}, "sites": [["Cu", "8g", 0.1532, 0.1103, 0.25], ["H", "4c", 0, 0.6213, 0.25], ["H", "8g", 0.1507, 0.367, 0.25], ["H", "16h", 0.0959, 0.0957, 0.578], ["H", "16h", 0.2021, 0.0743, 0.5836], ["C", "4c", 0, 0.2562, 0.25], ["C", "4c", 0, 0.3582, 0.25], ["C", "4c", 0, 0.5476, 0.25], ["C", "8g", 0.0853, 0.4054, 0.25], ["C", "8g", 0.0853, 0.5003, 0.25], ["C", "8g", 0.1741, 0.5542, 0.25], ["O", "8g", 0.08, 0.2191, 0.25], ["O", "8g", 0.1741, 0.6377, 0.25], ["O", "8g", 0.2544, 0.5083, 0.25], ["O", "16h", 0.1561, 0.1144, 0.5229], ["Cl", "4c", 0, -0.0168, 0.25]], "relaxed_in": "r²SCAN+rVV10", "starting_structure": "a measured one from the Crystallography Open Database"}, "ground_state": {"method": "r²SCAN+rVV10", "program": "our DFT code", "energy_above_hull_meV_per_atom": 138, "magnetic_order": "antiferromagnetic"}, "notes_on_the_results": {"notes": ["The remaining notes are on the crystal's structure and ground state.", "The crystal's relaxation moved far from the starting structure."]}, "run_times": {"this_property": ["Our DFT code, r²SCAN+rVV10 single point with density of states (66 atoms, 36 k-points, 288-point k-mesh for the density of states, spin-polarised): 11 min on 16 vCPUs (AMD EPYC)."]}}